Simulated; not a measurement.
{"formula": "KSn2VF8", "space_group": "P-1", "property": "band gap", "method": {"name": "HSE06, without phonons or spin–orbit coupling, but for the values that name the coupling", "program": "dft", "known_error": "In our tests on 44 magnetic insulators of 3d metals, HSE06 missed the measured gap, mostly an edge of absorption, by 0.7 eV on average, and was usually too wide."}, "notes": ["The least direct gap is taken within one spin.", "Excitations within a partly filled d shell can absorb light far below this gap.", "That is with the moments along c, and is only an estimate, since a magnet's band edges may be other states in the two methods.", "Coordinates of k are in the reciprocal axes of the conventional cell.", "The remaining notes are on the crystal's structure and ground state.", "r²SCAN+U+rVV10 can choose the wrong magnetic order, or give one to a crystal that really has none."], "caution": "The crystal's structure or ground state is in some doubt; see the notes after the results.", "structure": {"cell": {"a": 5.296, "b": 5.056, "c": 7.036, "alpha": 95.89, "beta": 97.25, "gamma": 90.75}, "sites": [["K", "1a", 0, 0, 0], ["Sn", "2i", 0.5044, 0.5011, 0.2624], ["V", "1b", 0, 0, 0.5], ["F", "2i", 0.028, 0.289, 0.3528], ["F", "2i", 0.2604, 0.1563, 0.7227], ["F", "2i", 0.2591, 0.832, 0.3618], ["F", "2i", 0.2841, 0.5895, 0.0065]], "relaxed_in": "r²SCAN+U+rVV10 (U = 1 eV on V)", "starting_structure": "a calculated one from the Alexandria database"}, "values": {"band_gap_eV": 3.45, "gap_type": "between opposite spins", "valence_top_at": "zone-boundary point k = (0.5, −0.5, 0)", "conduction_bottom_at": "Γ", "least_direct_gap_eV": 3.55, "least_direct_gap_at": "zone-boundary point k = (0.5, −0.5, 0)", "band_gap_with_spin_orbit_eV": 3.45, "sizes_of_the_largest_moments_within_atomic_spheres_μB": {"V": 1.52}}, "ground_state": {"method": "r²SCAN+U+rVV10", "program": "dft", "energy_above_hull_meV_per_atom": 34, "band_gap_eV": 1.85, "band_gap_with_spin_orbit_eV": 1.84, "magnetic_order": "ferromagnetic", "kind_of_order_is_decided_in_this_method": false}, "notes_on_the_results": {"notes": ["The valence top is in the minority spin, and the conduction bottom in the other.", "Spin–orbit coupling doesn't change the gap in r²SCAN+U+rVV10 on this structure, and so is taken not to change HSE06's.", "The remaining notes are on the crystal's structure and ground state.", "The crystal's relaxation moved far from the starting structure.", "The crystal's strongest bonds, judged by their lengths, formed layers before its relaxation, and now form a three-dimensional network.", "The magnetic order is undecided, since the lowest states are too close to rank with confidence."]}, "run_times": {"this_property": ["HSE06 single point with band energies (12 atoms, 40 k-points, bands at 7 k-points, spin-polarised): 70 s on 16 vCPUs (Intel Xeon)."]}}